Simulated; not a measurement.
{"formula": "CoNiPt2", "space_group": "Cmmm", "property": "optical response and colour of a metal", "method": {"name": "r²SCAN", "program": "our DFT code", "known_error": "In our tests on 21 metals, its reflectance near 633 nm missed the measured one by 4 percentage points in the median, but by 19 to 28 in copper, TiN and AuAl₂, and in an earlier test by 38 in VN."}, "notes": ["The spectrum is that of independent particles, without local fields or spin–orbit coupling. The free electrons' damping isn't calculated, but taken as 0.1 eV. The transitions between bands are smeared by 0.1 eV, and their lifetimes, which would smooth peaks and dips, are left out.", "A reflectance is a flat surface's at normal incidence, and the colour is that of its mirror reflection in daylight. They and ε are means over polarisations. The film is free-standing and has that mean ε, and the sunlight is AM1.5G. The sphere is far smaller than the wavelength, and a value for a range is a mean over photon energy.", "These are the figures of the magnetic order that is given, and can change much with that order. The plasma energy and colour can be far off if the moments are false.", "The lowest plasmon is taken as the first energy at which ε₁ rises through zero with an ε₂ under 2, or under 5 if that zero is sharp. The strongest peak of energy loss can lie far higher. Over 8 eV ε₁ often grazes zero, so the plasmon can be many eV wide, and another zero could have counted. Its energy hasn't been tested against measurement.", "The remaining notes are on the crystal's structure and ground state.", "r²SCAN puts the magnetic metals Cr, Fe and Co too low in energy beside many of their compounds, so one that has been made can seem unstable, most of all where that element is among its competing phases.", "r²SCAN can give a metal moments that are too large, or that the real one lacks, and can choose the wrong order."], "values": {"unscreened_plasma_energy_of_free_electrons_eV": 6.46, "least_unscreened_plasma_energy_over_polarisations_eV": 6.07, "polarisation_of_plasmon_and_onset": "along c", "lowest_plasmon_eV": 22.73, "interband_onset_eV": null, "reflectance_percent": {"450 nm": 62, "550 nm": 63, "633 nm": 66, "650 nm": 66}, "permittivity_at_633_nm": {"ε1": -10, "ε2": 26}, "interband_ε2": {"0.5 eV": 43, "0.75 eV": 44, "1 eV": 48, "1.25 eV": 39, "1.5 eV": 31, "2 eV": 24, "3 eV": 15, "5 eV": 5.9}, "plasmonic_quality_−ε1/ε2_at_633_nm": 0.39, "colour_CIELAB": {"L*": 84, "a*": 2, "b*": 1, "C*": 2}, "sunlight_absorbed_by_an_opaque_piece_percent": 31, "daylight_through_a_10_nm_film_percent": 18, "width_of_hyperbolic_range_eV": 0.0, "absorption_of_a_small_sphere_in_water_um2_per_um3": {"400 to 700 nm": 13, "700 to 1350 nm": 3.6}, "mean_interband_ε2_from_800_to_2500_nm": 42}, "structure": {"cell": {"a": 5.422, "b": 7.242, "c": 2.709}, "sites": [["Co", "2a", 0, 0, 0], ["Ni", "2b", 0.5, 0, 0], ["Pt", "4f", 0.25, 0.25, 0.5]], "relaxed_in": "r²SCAN", "starting_structure": "a calculated one from the Alexandria database"}, "ground_state": {"method": "r²SCAN", "program": "our DFT code", "energy_above_hull_meV_per_atom": 3, "magnetic_order": "ferromagnetic"}, "repeats": [{"of": "a metal's optical spectrum", "report": ["Where the record gives no value, any figure that this repeat has for it isn't a value either.", "Optical spectrum by independent particles, in VASP with r²SCAN, on the structure that r²SCAN relaxed in our DFT code, without local fields or spin–orbit coupling. It takes from our DFT code what the highest bands add to ε₁. The free electrons' damping isn't calculated, but taken as 0.1 eV. VASP smears the transitions by 0.25 eV, against 0.1 in our DFT code, so more of the lowest ones' absorption can show at 0.5 eV.", "The free electrons' plasma energy is 6.36 eV (6.2 along a, 5.9 along b and 6.9 along c). The plasmon is given for light polarised along c, where the crystal conducts best. That polarisation's ε₁ first rises through zero at 8.31 eV, but with an ε₂ of 3.5 that is too damped to count as a plasmon. With such a loss a zero counts only if its width is under a fifth of its energy, and this one's width is more than that energy. The lowest zero that is sharp, or has little loss, is the plasmon at 22.83 eV.", "The transitions between bands give a mean ε₂ of 54 at 0.5 eV, 46 at 1 eV, 25 at 2 eV, 16 at 3 eV and 5.8 at 5 eV. For light polarised along c, their ε₂ is already over 1 at 0.3 eV, the lowest energy that is looked at, so no onset is given. A clear window, in which it stays under 1 just above the plasmon, is looked for only where the plasmon lies under 5 eV.", "At 633 nm (1.96 eV) the mean ε is −9.2 + 26i, so that −ε₁/ε₂ is 0.36, and a flat surface reflects 65%, as a mean over polarisations. By axis it reflects 67% along a, 61% along b and 67% along c, a contrast of 6 points.", "It reflects 61% at 450 nm, 63% at 550 nm and 65% at 650 nm. In daylight that is a lightness L* of 84, with a* = 1 (red is positive and green negative) and b* = 2 (yellow is positive and blue negative), for a chroma of 2.", "An opaque piece absorbs 32% of sunlight (AM1.5G), and a free film 10 nm thick, with its ε averaged over directions, would pass 18% of daylight.", "A sphere of it in water, far smaller than the wavelength, has a cross-section for absorption, in μm² for each μm³, of 13 from 400 to 700 nm and 3.7 from 700 to 1350 nm, as means over photon energy. It has no strong, clear peak between 0.5 and 5 eV, but rises to 91 by 5 eV. The sphere's plasmon needs ε₁ near −3.5 and a small ε₂.", "From 800 to 2500 nm the transitions between bands give a mean ε₂ of 42. Within that range their ε₂ is 54 at 0.5 eV, 43 at 0.75 eV, 46 at 1 eV, 40 at 1.25 eV and 32 at 1.5 eV.", "From 6.69 eV to 8 eV, the highest that is looked at, ε₁ is negative for one polarisation and positive for another. But to count as hyperbolic it has to be larger in size than ε₂ in both, and no such range is 0.05 eV wide. Within that stretch it comes nearest at 7.00 eV, where ε is −0.14 + 4.0i along a, 0.39 + 3.9i along b and −0.39 + 4.0i along c.", "These values are from the mean of the spectra on several k-meshes, whose plasma energies are 6.3, 6.3 and 6.4 eV."]}], "notes_on_the_results": {"notes": ["The free electrons' plasma energy is 6.46 eV (6.4 along a, 6.1 along b and 6.9 along c). The plasmon is given for light polarised along c, where the crystal conducts best. That polarisation's ε₁ first rises through zero at 7.72 eV, but with an ε₂ of 3.7 that is too damped to count as a plasmon. With such a loss a zero counts only if its width is under a fifth of its energy, and this one's width is more than that energy. The lowest zero that is sharp, or has little loss, is the plasmon at 22.73 eV.", "For light polarised along c, the ε₂ of the transitions between bands is already over 1 at 0.3 eV, the lowest energy that is looked at, so no onset is given. A clear window, in which it stays under 1 just above the plasmon, is looked for only where the plasmon lies under 5 eV.", "At 633 nm, depending on the polarisation, it reflects 67% along a, 63% along b and 67% along c, a contrast of 5 points by the unrounded values.", "The absorption of a small sphere of it in water has no strong, clear peak between 0.5 and 5 eV, but rises to 89 μm² per μm³ by 5 eV. The sphere's plasmon needs ε₁ near −3.5 and a small ε₂.", "From 6.71 eV to 8 eV, the highest that is looked at, ε₁ is negative for one polarisation and positive for another. But to count as hyperbolic it has to be larger in size than ε₂ in both, and no such range is 0.05 eV wide. Within that stretch it comes nearest at 7.00 eV, where ε is −0.20 + 3.8i along a, 0.49 + 3.7i along b and −0.39 + 4.0i along c."]}, "run_times": {"this_property": ["Our DFT code, r²SCAN single point with independent-particle optics (4 atoms, 4,000 k-points, 2,000-point k-mesh for the optics, 77 bands, k·p interpolation between the k-points, spin-polarised): 78 s on 16 vCPUs (Intel Xeon)."]}}